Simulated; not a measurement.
{"formula": "La2MgSb4", "space_group": "P-4m2", "property": "orbital make-up of the electronic states", "method": {"name": "r²SCAN+rVV10, with Löwdin's projections of the states", "program": "our DFT code", "known_error": "In our tests on 61 crystals, our DFT code and VASP agreed within 0.05 eV on a centre and 1 point on a share nine times in ten, but another choice of orbitals often changes a share by 10 to 60% of itself, and typically moves a centre by 0.1 eV, or by 0.3 for an early metal's d and 0.7 for a metal's p."}, "notes": ["Our DFT code projects the states on free atoms' orbitals, made orthogonal by Löwdin's method, and our own script averages over energy, so counts and shares are approximate.", "A shell's centre is the mean energy of the middle 80% of its filled states, over all its element's atoms, and its marks are the means around their 10% and 90% points. Its count includes its share of the bonds, so a formally empty shell has one too.", "Energies are from the Fermi level, and states are counted down to −12 eV, or −17 for La 5d, Sb 5s and Sb 5p. A shell may have gaps between its marks, so its centre is a mean and needn't be a level. Weight in a distant band can pull a mark far out, and the centre too.", "Densities of states are of both spins, and are converged to about 5%, except beside narrow peaks and in dips. Those at the Fermi level are averaged over about 0.1 eV, so beside a steep edge they take in its tail.", "The rest of the states lies in shells that aren't named, such as most elements' outer s, or in no orbital, as between the atoms. Most metals' empty p shells aren't projected on, so their neighbours' counts and shares take in part of that weight.", "The d shell of La is wide enough to take in part of the neighbours' states, so its weight in the filled states and at the Fermi level can be too high.", "The f shell of La is empty in the free atom, so its count is mixed in from other states, and its weight in the filled states and at the Fermi level depends much on the projection.", "These states are calculated without spin–orbit coupling, which would split Sb 5p."], "structure": {"cell": {"a": 4.334, "c": 11.385}, "sites": [["La", "2g", 0, 0.5, 0.2667], ["Mg", "1a", 0, 0, 0], ["Sb", "1c", 0.5, 0.5, 0.5], ["Sb", "1d", 0, 0, 0.5], ["Sb", "2g", 0, 0.5, 0.8368]], "relaxed_in": "r²SCAN+rVV10", "starting_structure": "a calculated one, made by putting other elements into a structure from the Materials Project or the Crystallography Open Database and relaxing it with the learned potential PET-OMat"}, "values": {"filled_shells": {"La 5d": {"electrons_per_atom": 2.1, "centre_eV": -2.13, "lower_mark_eV": null, "upper_mark_eV": -0.5}, "La 4f": {"electrons_per_atom": 0.2, "centre_eV": -1.07, "lower_mark_eV": -4.2, "upper_mark_eV": -0.3}, "Sb 5s": {"electrons_per_atom": 1.6, "centre_eV": -8.68, "lower_mark_eV": -10.6, "upper_mark_eV": -5.9}, "Sb 5p": {"electrons_per_atom": 3.7, "centre_eV": -1.91, "lower_mark_eV": -5.0, "upper_mark_eV": -0.5}}, "states_at_the_fermi_level_per_eV_per_atom": 0.22, "mean_states_per_eV_per_atom_in_ranges_from_the_fermi_level": {"−1.5 to 0 eV": 0.9, "−0.3 to 0 eV": 0.39, "0 to 0.3 eV": 0.14, "0 to 1.5 eV": 0.18}, "shares_at_the_fermi_level_percent": {"Sb 5p": 67, "La 5d": 20, "La 4f": 6, "Sb 5s": 4, "the rest": 3}, "states_at_the_fermi_level_per_eV_per_atom_of_its_element": {"La 5d": 0.16, "La 4f": 0.044, "Sb 5s": 0.016, "Sb 5p": 0.26}}, "ground_state": {"method": "r²SCAN+rVV10", "program": "our DFT code", "energy_above_hull_meV_per_atom": 30, "magnetic_order": "none"}, "notes_on_the_results": {"notes": ["Part of La 5d lies far down, among the s bands, which pull its lower mark down to −7.7 eV, so that isn't given as a value.", "Within 1.5 eV of the Fermi level the density of states, per eV and atom and averaged over about 0.1 eV, is highest (1.29) at −1.15 eV. It stays above half of that from −2.18 to −0.28 eV, which reaches beyond those 1.5 eV. Within 1.5 eV of the Fermi level it is lowest (0.14) at +0.10 eV."]}, "run_times": {"this_property": ["Our DFT code, r²SCAN+rVV10 single point with density of states (7 atoms, 192 k-points, 1,350-point k-mesh for the density of states): 19 s on 16 vCPUs (AMD EPYC)."]}}